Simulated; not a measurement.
{"formula": "Li2AgNiF6", "space_group": "P1", "property": "effective masses", "method": {"name": "r²SCAN+U without spin–orbit coupling or phonons, as the bare bands' conductivity masses, averaged over each edge's carriers at 300 K", "program": "The DFT code and BoltzTraP2 26.3.1"}, "notes": ["A carrier's mass is the harmonic mean over directions.", "The distance to the next band is the least at one k-point, among the states within 0.1 eV of the edge.", "A density-of-states mass is that of one band with both spins which would hold as many carriers.", "The moments are held in their order, which a real crystal may have lost at 300 K. Another order, even of nearly the same energy, can halve or double a heavy mass.", "Values are capped at 50 mₑ. A heavier mass is only rough, and the interpolation's noise can make it far too light.", "These masses can depend strongly on the U, and with the same U two codes differed by a quarter in one of our tests. Real carriers in such a crystal may hop as small polarons, which are left out.", "Coordinates of k are in the reciprocal axes of the conventional cell.", "The remaining notes are on the crystal's structure and ground state.", "r²SCAN+U can choose the wrong magnetic order, or give one to a crystal that really has none."], "caution": "Some of these results are doubtful; see the notes after them.", "values": {"electron_mass_mₑ": 3.7, "electron_masses_by_direction_mₑ": {"at 4° from c": 1.7, "at 12° from a": 5.1, "at 12° from the normal to the ac plane": "over 50"}, "electron_density_of_states_mass_mₑ": 3.9, "effective_density_of_conduction_states_at_300_K_per_cm3": 2e+20, "conduction_bottom_at": "zone-boundary point k = (0, 0.5, 0.5)", "distance_to_the_next_conduction_band_of_its_spin_eV": "over 5", "distance_to_the_conduction_bottom_of_the_other_spin_eV": 3.87, "hole_mass_mₑ": 2.8, "hole_masses_by_direction_mₑ": {"at 14° from the normal to the ac plane": 1.3, "at 15° from c": 5.4, "at 7° from a": 8.4}, "hole_density_of_states_mass_mₑ": 2.5, "effective_density_of_valence_states_at_300_K_per_cm3": 9.7e+19, "valence_top_at": "Γ", "distance_to_the_next_valence_band_of_its_spin_eV": 0.8, "distance_to_the_valence_top_of_the_other_spin_eV": 0.28}, "structure": {"cell": {"a": 5.078, "b": 5.272, "c": 5.425, "alpha": 65.27, "beta": 89.72, "gamma": 61.13}, "sites": [["Li", "1a", 0, 0, 0], ["Li", "1a", 0.478, 0.9777, 0.5226], ["Ag", "1a", 0.7149, 0.5459, 0.1436], ["Ni", "1a", 0.208, 0.5513, 0.6262], ["F", "1a", 0.1615, 0.9754, 0.3546], ["F", "1a", 0.2652, 0.1071, 0.8032], ["F", "1a", 0.4375, 0.3913, 0.3718], ["F", "1a", 0.6082, 0.4111, 0.8565], ["F", "1a", 0.8026, 0.7425, 0.3752], ["F", "1a", 0.9498, 0.7339, 0.8617]], "relaxed_in": "r²SCAN+U (U = 2.4 eV on Ni)", "starting_structure": "a calculated one from the Alexandria database"}, "ground_state": {"method": "r²SCAN+U", "program": "dft", "energy_above_hull_meV_per_atom": 40, "magnetic_order": "ferrimagnetic", "kind_of_order_is_decided_in_this_method": false}, "notes_on_the_results": {"notes": ["Electrons, whose edge lies at the zone-boundary point k = (0, 0.5, 0.5): 1.67 mₑ at 4° from c, 5.14 at 12° from a and 63 at 12° from the normal to the ac plane, with a harmonic mean of 3.70. Their density-of-states mass, that of one band with both spins which would hold as many carriers as all their valleys do, is 3.94 mₑ. At the edge's own wavevector, the next band of its spin lies 6.25 eV higher. Among the states within 0.1 eV of the edge, that vertical distance falls to about 5.06 eV. The other spin's edge lies about 3.87 eV higher.", "The gap of these bands, 0.74 eV, is well under HSE06's, 2.25, but HSE06 can overstate the gaps of such compounds, so either may be the nearer.", "The remaining notes are on the crystal's structure and ground state.", "The magnetic order is undecided, since the lowest states are too close to rank with confidence.", "The gap depends on the order: in r²SCAN+U and on the same k-points, another state, with opposed spins and no net moment, has a gap that is 0.23 eV wider.", "The crystal has moments on Ag, which has no U, and in our tests on such compounds the gap in r²SCAN+U was typically a third of HSE06's."], "on_the_method": {"known_error": "We have no test on magnets or on bands as narrow as its electrons', whose masses depend strongly on the functional and the U, and whose real carriers often hop as small polarons."}}, "run_times": {"this_property": ["r²SCAN+U single point with band energies, 5 runs (10 atoms, 384 k-points, spin-polarised): from 47 s (bands at 320 k-points) to 88 s (bands at 304 k-points) on 16 vCPUs, summing to 5.1 min.", "BoltzTraP2, band interpolation and Boltzmann transport (10 atoms, 4 bands, 751 irreducible k-points): 16 s on 4 vCPUs (Intel Xeon).", "Together these used 83 vCPU-minutes."]}}